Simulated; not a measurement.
{"film": "amorphous In–Zn oxide (In:Zn = 1:2)", "defect": "an oxygen vacancy", "method": "Plane-wave PAW DFT in VASP 6.6.1, with the potentials In_d, Ga_d_GW, Zn, O and H, at 450 eV, in a periodic amorphous cell of about 72 metal atoms, made self-consistent at the one k-point (¼, ¼, ¼). Each run begins with a rough one in PBEsol, which in a charged cell gives a BRMIX warning, as it starts from neutral atoms. Every run is a single point at a structure that r²SCAN relaxed in our DFT code, in a cell that a learned potential had quenched. A defect's structure is a minimum from a search about one site. It needn't be the lowest there, nor its charge the stable one. The cell has one defect for about 100 O, and a uniform background cancels any charge. Its O are matched to the perfect film's by the least movement, which also names any vacant site, and a distance from the defect is from the nearest of that site and its H. The O K edge is the absorption of X-rays by one O's 1s electron, in the dipole approximation, as the mean of three polarisations. The cell is made self-consistent, without spin, with a whole 1s electron or half of one taken from that O and from the cell, in the meta-GGA r²SCAN or LAK. With that density held, the empty levels are found at four special k-points. A line's energy is its level, plus the cost in total energy of the whole hole in the same functional, plus one constant for each method, which puts crystalline ZnO's highest peak at 537.6 eV, the median of seven published spectra, which span 1.1 eV. Lines are Gaussians, 1 eV wide at half height, and there are no vibrations or excitations of a second electron. Everything is for 528 to 548 eV. The edge is where the cross-section first reaches 0.25 Mb, the mean energy is weighted by it, and a peak is a maximum that stands out by 3% of the highest. An initial-state shift is the depth of r²SCAN's 1s level with no hole, less the mean in the perfect cell. For that, the levels of the half of the atoms that lie furthest from the defect are aligned with the perfect cell's. The O is the hydroxyl's, or at a vacancy the one within 4 Å whose level the vacancy changes most, up or down. It's compared with the O at the same site of the perfect film. A film's spectrum would be the mean over all its O. In, Ga and Zn count as bonded to O within 2.65, 2.35 and 2.5 Å, and to H within 2.45, 2.2 and 2.25, and H to O within 1.3.", "film's_making": "The film is modelled by 7 cubic, periodic and stoichiometric cells of 156 atoms, with no surface and no hydrogen of their own. A learned potential cooled each from a melt, at 10 K/ps from 1,900 to 700 K, at no pressure. 1 more of this film's cells was dropped for beginning to crystallise. r²SCAN relaxed the cells to zero pressure, though a cube keeps a shear stress of about 1 GPa, and aged them: it put a vacancy (neutral, and +2) or a proton at each O, or a hydride beside each metal atom, relaxed, undid that and relaxed again, and kept any form that was over 0.04 eV lower with no O–O or metal–metal bond. A wider search can still find lower ones. A sputtered or ALD film isn't made so, and its structure may differ.", "known_errors": "At three sites in r²SCAN with a whole hole, a 3×3×3 mesh in place of the four k-points changed the cross-section by 1% on average, and moved the edge and peaks by at most 0.1 eV, though a faint peak can come or go. No larger cell was tried, and no second code has repeated a spectrum.", "lab_check": "Six measured peaks of crystalline β-Ga₂O₃, In₂O₃ and Mg(OH)₂ were compared with our nearest ones. On the scale that we had fixed beforehand, from the highest peaks of ZnO and MgO, r²SCAN's with a whole hole were 1.0 eV off on average, or 30% of the peaks' spacing, which misses our bar of 15%. That matched different peaks of MgO, so after seeing the spectra we set the scale here on ZnO alone. On it the miss is 0.5 eV (15%) with a whole hole in either functional, which is no fresh test. Half a hole does as well on the oxides, but gives no separate first peak in the hydroxide. The heights weren't checked, and we found no measured spectrum of a film like these or of a defect.", "series": "O K edges: oxygen vacancies in amorphous In–Zn oxide (In:Zn = 1:2)", "cell": {"name": "cell 3, site 97", "atoms_with_no_defect": "In24 Zn48 O84", "side_Å": 12.44, "film's_density_g/cm³": 6.17}, "charge": "0", "metals_about_the_vacant_site_in_the_perfect_film": "In2Zn2", "atoms_within_4_Å_of_the_defect_or_described_below,_by_their_numbers_in_this_cell,_xyz_in_Å": "the vacant site: 0.00 0.00 0.00; Zn 59: -0.66 -0.94 1.77; O 128: -0.97 -1.92 0.15; Zn 28: -1.55 -0.89 -1.33; O 118: -2.15 0.56 -0.22; In 21: -0.84 1.94 -0.86; O 139: 1.38 -1.33 1.67; In 12: 2.57 -0.38 0.13; O 119: -0.56 0.50 -2.72; O 103: -0.29 2.88 1.00; O 78: 1.12 2.48 -1.54; O 73: 2.10 -2.14 -0.96; Zn 42: 1.33 0.90 -2.83; O 115: -1.48 0.63 2.83; O 121: 2.80 1.55 0.99; O 148: 2.86 0.36 -1.83; Zn 55: 1.56 -3.06 0.73; In 11: 1.77 3.38 0.46; Zn 24: -0.71 2.48 2.90", "about_this_form": ["In r²SCAN this form's highest filled level lies 0.3 to 0.7 eV under the conduction edge. ", "The perfect film here is a lower form of the cell, to which the search for this defect led."], "O": "atom 128", "is": "the most changed O within 4 Å", "neighbours_(and_how_many_O_each_metal_has)": "Zn at 1.90 Å (4 O), Zn at 1.91 Å (4 O), Zn at 1.92 Å (4 O)", "from_the_defect_Å": 2.16, "in_the_perfect_film": "Zn at 1.98 Å (5 O), Zn at 1.98 Å (4 O), In at 2.14 Å (5 O), In at 2.17 Å (5 O)", "moved_from_there_Å": 1.64, "initial-state_shift_in_r²SCAN_eV": -0.5, "of_which_the_change_from_the_perfect_film_eV": -0.68, "absorption_in_the_perfect_film": {"cross-section_in_Mb_at_every_0.5_eV_from_528_eV": {"r²SCAN, whole hole": "0.00 0.00 0.00 0.00 0.00 0.01 0.05 0.15 0.30 0.52 0.88 1.15 1.09 0.83 0.64 0.63 0.65 0.62 0.63 0.59 0.55 0.59 0.67 0.74 0.70 0.61 0.54 0.49 0.47 0.50 0.54 0.50 0.43 0.38 0.40 0.40 0.36 0.34 0.36 0.38 0.41", "r²SCAN, half a hole": "0.00 0.00 0.00 0.00 0.01 0.05 0.11 0.20 0.32 0.53 0.87 1.18 1.14 0.88 0.74 0.75 0.73 0.75 0.76 0.68 0.65 0.71 0.80 0.84 0.82 0.75 0.66 0.60 0.63 0.68 0.65 0.57 0.49 0.50 0.51 0.46 0.41 0.40 0.42 0.46 0.47", "LAK, whole hole": "0.00 0.00 0.00 0.00 0.00 0.02 0.06 0.17 0.34 0.59 0.92 1.11 1.01 0.75 0.58 0.60 0.63 0.60 0.60 0.55 0.52 0.57 0.65 0.71 0.67 0.60 0.53 0.47 0.45 0.48 0.52 0.49 0.43 0.38 0.39 0.39 0.35 0.33 0.35 0.38 0.41"}, "peaks_in_eV_(and_Mb)": {"r²SCAN, whole hole": "533.6 (1.17), 539.5 (0.74), 543.0 (0.54)", "r²SCAN, half a hole": "533.7 (1.21), 539.5 (0.84), 542.6 (0.68), 544.8 (0.52)", "LAK, whole hole": "533.5 (1.11), 535.9 (0.64), 539.6 (0.71), 543.0 (0.52)"}, "edge_eV": {"r²SCAN, whole hole": 531.85, "r²SCAN, half a hole": 531.73, "LAK, whole hole": 531.74}, "mean_energy_eV": {"r²SCAN, whole hole": 538.74, "r²SCAN, half a hole": 538.91, "LAK, whole hole": 538.71}}, "absorption_with_the_defect": {"cross-section_in_Mb_at_every_0.5_eV_from_528_eV": {"r²SCAN, whole hole": "0.00 0.00 0.00 0.01 0.03 0.09 0.18 0.29 0.43 0.61 0.74 0.78 0.73 0.71 0.72 0.71 0.74 0.71 0.60 0.58 0.61 0.61 0.59 0.56 0.55 0.53 0.51 0.51 0.52 0.51 0.48 0.45 0.44 0.45 0.42 0.40 0.39 0.36 0.33 0.33 0.33", "r²SCAN, half a hole": "0.00 0.00 0.01 0.04 0.09 0.16 0.25 0.34 0.46 0.59 0.68 0.76 0.80 0.80 0.78 0.84 0.87 0.81 0.72 0.71 0.71 0.72 0.70 0.68 0.66 0.62 0.60 0.62 0.64 0.63 0.57 0.54 0.54 0.51 0.49 0.50 0.46 0.41 0.38 0.37 0.37", "LAK, whole hole": "0.00 0.00 0.00 0.01 0.04 0.11 0.21 0.33 0.47 0.64 0.75 0.76 0.68 0.67 0.68 0.68 0.71 0.68 0.58 0.56 0.60 0.60 0.57 0.54 0.52 0.50 0.49 0.49 0.49 0.48 0.46 0.44 0.43 0.43 0.40 0.38 0.38 0.35 0.33 0.32 0.33"}, "peaks_in_eV_(and_Mb)": {"r²SCAN, whole hole": "533.4 (0.78), 536.1 (0.74), 538.2 (0.62)", "r²SCAN, half a hole": "535.9 (0.88), 542.1 (0.64)", "LAK, whole hole": "533.3 (0.77), 536.1 (0.71), 538.2 (0.61)"}, "edge_eV": {"r²SCAN, whole hole": 531.33, "r²SCAN, half a hole": 531.02, "LAK, whole hole": 531.18}, "mean_energy_eV": {"r²SCAN, whole hole": 538.67, "r²SCAN, half a hole": 538.76, "LAK, whole hole": 538.58}}, "change_from_the_perfect_film_eV": {"edge": {"r²SCAN, whole hole": -0.53, "r²SCAN, half a hole": -0.71, "LAK, whole hole": -0.56}, "mean energy": {"r²SCAN, whole hole": -0.07, "r²SCAN, half a hole": -0.15, "LAK, whole hole": -0.14}}, "run_times": ["r²SCAN ground state, with core levels and field gradients, in VASP, 2 runs (155 to 156 atoms): 456 to 578 s each on 16 vCPUs (Intel Xeon).", "r²SCAN single point with a core hole, and its absorption at that density, in VASP, 2 runs (155 to 156 atoms): 1,690 to 1,793 s each on 16 vCPUs (AMD EPYC).", "r²SCAN single point with half a core hole, and its absorption at that density, in VASP, 2 runs (155 to 156 atoms): 1,335 to 1,388 s each on 16 vCPUs (AMD EPYC, Intel Xeon).", "LAK single point with a core hole, and its absorption at that density, in VASP, 2 runs (155 to 156 atoms): 1,531 to 2,402 s each on 16 vCPUs (AMD EPYC).", "LAK ground state, with core levels and field gradients, in VASP, 2 runs (155 to 156 atoms): 733 to 837 s each on 16 vCPUs (Intel Xeon)."]}